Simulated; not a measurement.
{"formula": "MnCoNiGa", "space_group": "F-43m", "property": "optical response and colour of a metal", "method": {"name": "r²SCAN", "program": "dft", "known_error": "In our tests on 21 metals, its reflectance near 633 nm missed the measured one by 4 percentage points in the median, but by 19 to 28 in copper, TiN and AuAl₂, and in an earlier test by 38 in VN."}, "notes": ["The spectrum is that of independent particles, without local fields or spin–orbit coupling. The free electrons' damping isn't calculated, but taken as 0.1 eV. The transitions between bands are smeared by 0.1 eV, and their lifetimes, which would smooth peaks and dips, are left out.", "A reflectance is a flat surface's at normal incidence, and the colour is that of its mirror reflection in daylight. They and ε are means over polarisations. The film is free-standing and has that mean ε, and the sunlight is AM1.5G. The sphere is far smaller than the wavelength, and a value for a range is a mean over photon energy. The dip is the lowest clear local minimum from 390 to 750 nm, and its place is only rough.", "These are the figures of the magnetic order that is given, and can change much with that order. The plasma energy and colour can be far off if the moments are false.", "The lowest plasmon is taken as the first energy at which ε₁ rises through zero with an ε₂ under 2, or under 5 if that zero is sharp. The strongest peak of energy loss can lie far higher. Over 8 eV ε₁ often grazes zero, so the plasmon can be many eV wide, and another zero could have counted. Its energy hasn't been tested against measurement.", "The remaining notes are on the crystal's structure and ground state.", "r²SCAN can give a metal moments that are too large, or that the real one lacks, and can choose the wrong order."], "values": {"unscreened_plasma_energy_of_free_electrons_eV": 5.67, "lowest_plasmon_eV": 15.69, "interband_onset_eV": null, "reflectance_percent": {"450 nm": 36, "550 nm": 52, "633 nm": 52, "650 nm": 50}, "permittivity_at_633_nm": {"ε1": 9.8, "ε2": 24}, "dip_in_reflectance": {"wavelength_nm": 450, "reflectance_percent": 36}, "interband_ε2": {"0.5 eV": 5.3, "0.75 eV": 4.2, "1 eV": 6.8, "1.25 eV": 9.1, "1.5 eV": 11, "2 eV": 24, "3 eV": 14, "5 eV": 7.0}, "colour_CIELAB": {"L*": 78, "a*": -6, "b*": 13, "C*": 14}, "sunlight_absorbed_by_an_opaque_piece_percent": 47, "daylight_through_a_10_nm_film_percent": 21, "absorption_of_a_small_sphere_in_water_um2_per_um3": {"400 to 700 nm": 14, "700 to 1350 nm": 8.4}, "mean_interband_ε2_from_800_to_2500_nm": 7.1}, "structure": {"cell": {"a": 5.739}, "sites": [["Mn", "4a", 0, 0, 0], ["Co", "4c", 0.25, 0.25, 0.25], ["Ni", "4d", 0.75, 0.75, 0.75], ["Ga", "4b", 0.5, 0.5, 0.5]], "relaxed_in": "r²SCAN", "starting_structure": "a calculated one from the Open Quantum Materials Database"}, "ground_state": {"method": "r²SCAN", "program": "dft", "energy_above_hull_meV_per_atom": 0, "magnetic_order": "ferromagnetic"}, "notes_on_the_results": {"notes": ["The mean ε₁ first rises through zero at 1.25 eV, but with an ε₂ of 11 that is too damped to count as a plasmon. The lowest zero that is sharp, or has little loss, is the plasmon at 15.69 eV.", "Up to 8 eV, the mean ε₂ of the transitions between bands has local peaks of 25 at 2.0 eV and 21 at 3.3 eV. It is already over 1 at 0.3 eV, the lowest energy that is looked at, so no onset is given. A clear window, in which it stays under 1 just above the plasmon, is looked for only where the plasmon lies under 5 eV.", "Between 0.5 and 5 eV, a small sphere of it in water absorbs with its most prominent peak at 2.64 eV, where its cross-section for each volume is 26 μm² per μm³ and ε is −0.62 + 10i. By 5 eV that cross-section has risen further, to 70. The sphere's plasmon needs ε₁ near −3.5 and a small ε₂."]}, "run_times": {"this_property": ["r²SCAN single point with independent-particle optics (4 atoms, 16×16×16 k-mesh, 32 empty bands, k·p interpolation between the k-points, spin-polarised): 14 min on 4 vCPUs (AMD EPYC)."]}}